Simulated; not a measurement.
{"formula": "V2NiPt6", "space_group": "Fmmm", "property": "relaxed structure and formation energy", "method": {"name": "r²SCAN", "program": "our DFT code", "known_error": "On magnetic metals in our tests, it missed measured formation enthalpies by 0.08 eV per atom and volumes by 2% on average. Its competing phases and elements may have used any of our builds. Put on one zero, their energies agreed within 0.13 meV per atom in nine of ten, but about one magnetic run in fifty ended in another state."}, "notes": ["A learned potential took the relaxation's first steps, and DFT finished it. No distortion of lower symmetry was looked for, except any that an order of spins or orbitals brings, so the crystal may be unstable against one.", "The values with spin–orbit coupling rest on a further run, with no atom moved and the spins started along c. All the others leave it out. In our tests on six compounds, our DFT code and VASP differed by 0.01 eV per atom on average in the coupling's effect on the formation energy.", "The hull is built from a list of measured and predicted phases of these elements, in the same method. Most of those were relaxed by a learned potential and then loosely by DFT, which in a few left the potential's cell as it was.", "In our tests the cohesive energies of 22 transition metals missed by 0.4 eV per atom on average, and a compound carries its elements' errors in proportion.", "The states at the Fermi level are averaged over about 0.1 eV.", "A label such as Pt1 counts that element's sites, in the structure's order.", "The formation energy is relative to bcc V, ferromagnetic fcc Ni and fcc Pt.", "Our list of phases has no other structure of this formula, so none was compared.", "r²SCAN can give a metal moments that are too large, or that the real one lacks, and can choose the wrong order."], "structure": {"cell": {"a": 3.861, "b": 11.489, "c": 11.605}, "sites": [["V", "8i", 0, 0, 0.3383], ["Ni", "4a", 0, 0, 0], ["Pt", "8h", 0, 0.3416, 0], ["Pt", "16m", 0, 0.1543, 0.1674]], "relaxed_in": "r²SCAN", "before_relaxation": {"source": "a calculated one from the Alexandria database", "space_group": "Fmmm", "cell": {"a": 3.904, "b": 11.54, "c": 11.709}, "sites": [["V", "8i", 0, 0, 0.3407], ["Ni", "4a", 0, 0, 0], ["Pt", "8h", 0, 0.3409, 0], ["Pt", "16m", 0, 0.1533, 0.1681]]}}, "values": {"formation_energy_eV_per_atom": -0.472, "energy_above_hull_meV_per_atom": 5, "cohesive_energy_eV_per_atom": 5.81, "band_gap_eV": 0.0, "states_at_fermi_level_per_eV_per_atom": 0.67, "unenhanced_sommerfeld_coefficient_mJ_per_K2_per_mol_of_atoms": 1.57, "density_g_per_cm3": 17.18, "volume_Å3_per_atom": 14.3, "magnetic_order": "ferromagnetic", "kind_of_order_is_decided_in_this_method": true, "net_moment_μB_per_formula_unit": 3.03, "formation_energy_with_spin_orbit_eV_per_atom": -0.457, "band_gap_with_spin_orbit_eV": 0.0, "states_at_fermi_level_with_spin_orbit_per_eV_per_atom": 0.66, "dimensions_of_bonding": 3, "is_polar": false, "nearest_neighbours_Å": {"V–Pt": 2.61, "Ni–Pt": 2.63}, "neighbours": {"V": "8 Pt (2 at 2.61, 4 at 2.62 and 2 at 2.66 Å), 2 Ni at 2.69 Å and 2 V at 2.82 Å [cuboctahedron]", "Ni": "8 Pt (4 at 2.63 and 4 at 2.65 Å) and 4 V at 2.69 Å [cuboctahedron]", "Pt1": "2 V at 2.61 Å, 2 Ni at 2.65 Å and 8 Pt (4 at 2.74, 2 at 2.86 and 2 at 2.90 Å) [cuboctahedron]", "Pt2": "3 V (2 at 2.62 and 1 at 2.66 Å), 1 Ni at 2.63 Å and 8 Pt at 2.72 to 2.93 Å [cuboctahedron]"}, "shortest_distances_of_other_pairs_Å": {"Ni–Ni": 3.86}, "lowest_mixture_of_other_formulas": [{"formula": "VPt3", "space_group": "Pm-3m", "share_of_atoms": 0.444, "formation_energy_eV_per_atom": -0.524, "structure_is_from": "the Materials Project"}, {"formula": "VNiPt4", "space_group": "Cmmm", "share_of_atoms": 0.333, "formation_energy_eV_per_atom": -0.4, "structure_is_by_analogy": true}, {"formula": "VNiPt2", "space_group": "Pmmn", "share_of_atoms": 0.222, "formation_energy_eV_per_atom": -0.498, "structure_is_from": "Alexandria"}], "energy_above_that_mixture_meV_per_atom": 5}, "run_times": {"relaxation_and_ground_state": ["The learned potential PET-OMat, first guess at the structure, which DFT may not use (9 atoms): 11 s on 4 vCPUs (AMD EPYC).", "Our DFT code, r²SCAN single point, 7 runs (9 atoms): from 11 s (375 k-points, light settings) to 47 s (375 k-points, spin-polarised, light settings) on 4 vCPUs (AMD EPYC), summing to 2.9 min.", "Our DFT code, r²SCAN single point, 12 runs (spin-polarised): from 15 s (9 atoms, 648 k-points) to 55 s (18 atoms, 180 k-points, light settings) on 16 vCPUs (AMD EPYC), summing to 6.4 min.", "Our DFT code, r²SCAN relaxation, 3 runs (spin-polarised): from 18 s (9 atoms, 375 k-points, 5 steps) to 39 s (18 atoms, 324 k-points, 4 steps) on 16 vCPUs (AMD EPYC), summing to 79 s.", "Our DFT code, r²SCAN single point with band energies (9 atoms, 648 k-points, bands at 259 k-points, spin-polarised): 28 s on 16 vCPUs (AMD EPYC).", "Our DFT code, r²SCAN single point with density of states (9 atoms, 192 k-points, 1,536-point k-mesh for the density of states, spin-polarised): 21 s on 16 vCPUs (AMD EPYC).", "Our DFT code, r²SCAN+SOC single point with density of states (9 atoms, 192 k-points, 1,536-point k-mesh for the density of states): 51 s on 16 vCPUs (AMD EPYC).", "Together these used 2.7 vCPU-hours."]}}